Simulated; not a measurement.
{"formula": "LaInGeS4", "space_group": "P2_1", "property": "point defect", "of": {"defect": "Fe on Ge's site"}, "method": {"name": "r²SCAN+rVV10 supercell at one k-point, searched from several starting structures in PBEsol, corrected for its size, and set against HSE06's band edges", "program": "VASP 6.6.1, with our DFT code for the band edges and the permittivity, and pydefect 0.10.1 for the correction", "known_error": "Twenty-nine levels of Ti to Cu, nearly all in tetrahedral semiconductors, were 0.2 eV from measured ones on average, but both in gaps of over 3.5 eV were 0.8 too high; formation energies were 0.5 eV off for Schottky and Frenkel pairs, nearly all in halides, and a like calculation of neutral oxygen vacancies was 0.8 eV off."}, "notes": ["Charges from +2 to −4 were calculated, in a supercell of 56 atoms whose images lie 11.3 Å apart. There, at one mean-value k-point, away from Γ, VASP relaxed 40 defect structures with PBEsol, and then, with r²SCAN+rVV10, the best at each charge that the defect held. A relaxation stops, often at its first step in the second functional, once it is predicted to gain under 4 meV more in the first or 8 meV in the second, and that gain is counted. One that runs out of steps may have up to 50 meV left. The size correction (after Kumagai and Oba) uses a static permittivity of 15.1 to 19.4 by axis.", "Where Fe has a partly filled d or f shell, its levels are less sure, since r²SCAN misplaces such a shell. Much of the conduction-band bottom lies on La, whose 4f levels r²SCAN+rVV10 misplaces, so the defect's levels are less sure than usual.", "The remaining notes are on the crystal's structure and ground state.", "The gap in r²SCAN+rVV10 is typically 20 to 30% too narrow, by our tests."], "caution": "Some of these results are doubtful; see the notes after them.", "structure": {"cell": {"a": 6.658, "b": 6.712, "c": 8.517, "beta": 107.42}, "sites": [["La", "2a", 0.2355, 0, 0.0554], ["In", "2a", 0.2801, 0.0933, 0.5676], ["Ge", "2a", 0.2111, 0.5316, 0.8064], ["S", "2a", 0.0244, 0.2744, 0.2364], ["S", "2a", 0.0147, 0.2599, 0.7778], ["S", "2a", 0.4046, 0.5675, 0.0688], ["S", "2a", 0.4103, 0.5181, 0.6423]], "relaxed_in": "r²SCAN+rVV10", "starting_structure": "a calculated one from the Open Quantum Materials Database"}, "values": {"host_band_gap_eV": 2.17, "stable_charges": [1, 0, -1, -2], "transition_levels": [{"charges": "+1/0", "above_valence_band_eV": 0.32, "below_conduction_band_eV": 1.85}, {"charges": "0/-1", "above_valence_band_eV": 0.42, "below_conduction_band_eV": 1.75}, {"charges": "-1/-2", "above_valence_band_eV": 1.55, "below_conduction_band_eV": 0.62}], "formation_energy_with_fermi_level_at_valence_band_top_eV": {"+2": 0.83, "+1": 0.76, "0": 1.07, "-1": 1.5, "-2": 3.05, "-3": 5.28, "-4": 7.73}, "formation_energy_with_fermi_level_in_mid_gap_eV": 0.41, "growth_for_these_energies": {"favours_the_defect": "most", "chemical_potentials_from_elements_at_0_K_eV": {"Fe": -0.47, "Ge": 0.0}, "in_equilibrium_with": ["the phases into which the crystal would decompose, in its place", "elemental Ge", "solid In₂S₃ from the Materials Project", "solid InGeS₃ from our own calculations", "solid Fe₂GeS₄ from our own calculations"]}, "unpaired_electrons": {"+1": 3, "0": 4, "-1": 5, "-2": 4}, "capture_of_a_carrier": {"charge_before": -2, "captures": "hole", "zero_phonon_line_eV": 1.55, "relaxation_energy_eV": 0.43, "mean_phonon_energy_meV": 26, "huang_rhys_factor": 16.8, "classical_barrier_to_nonradiative_capture_eV": 0.73, "emission_peak_if_radiative_eV": 1.12, "emission_width_at_300_K_eV": 0.37}}, "ground_state": {"method": "r²SCAN+rVV10", "program": "our DFT code", "energy_above_hull_meV_per_atom": 126, "magnetic_order": "none"}, "notes_on_the_results": {"notes": ["Aligned by the mean electrostatic potential, HSE06's valence-band top lies 0.21 eV below r²SCAN+rVV10's, and its conduction-band bottom 0.23 eV above r²SCAN+rVV10's, whose gap is 1.73 eV with the supercell's settings. Unless it is said below, a deep level stays put while those edges move, so its depth changes by that edge's shift.", "At a charge of −2, with four unpaired electrons and 90% of the atoms' spin on one Fe, it has 4 S at 2.27 to 2.30 Å, where Ge had 4 S at 2.20 to 2.23 Å. At a charge of −1, with five unpaired electrons and 82% of the atoms' spin on one Fe, it has 4 S at 2.24 Å, where Ge had 4 S at 2.20 to 2.23 Å. At a charge of 0, with four unpaired electrons and 83% of the atoms' spin on one Fe, it has 4 S at 2.22 Å, where Ge had 4 S at 2.20 to 2.23 Å. At a charge of +1, with three unpaired electrons and 77% of the atoms' spin on one Fe, it has 4 S at 2.21 to 2.26 Å, where Ge had 4 S at 2.20 to 2.23 Å.", "These energies put the crystal 126 meV per atom above its competing phases of other formulas, so it is taken as level with them, which narrows the chemical potentials' range or fixes them.", "At a charge of −2 the defect can capture a hole from the valence-band top, which frees 1.55 eV. The atoms then move, by 3.4 amu^½ Å in mass-weighted distance, and give 0.43 eV to phonons, so the emission peaks at 1.12 eV. Of that relaxation, 0.16 eV is the correction for the cell's size, mostly for the ions' polarisation beyond it. The motion and its forces are only those within the cell. By the forces that set off that motion, the phonons' mean energy is 26 meV, and so the Huang–Rhys factor is 17. That makes the band 0.25 eV wide at half its height in the cold, and 0.37 eV at 300 K. The two states' parabolas cross 0.73 eV up, which is the classical barrier to capture without light. Any error in HSE06's gap passes into these energies. Stiff modes rule the phonons' mean energy, so the Huang–Rhys factor is a lower bound. This isn't the light of a transition within Fe's own d or f shells, which wasn't calculated. The hole is taken from its band's edge, though by this method it first traps itself in this crystal, by perhaps 0.22 eV, which would lower the zero-phonon line by as much. In our tests in GaN, this method's emission peaks were 0.15 to 0.9 eV too low.", "With the Fermi level less than 0.67 eV below the conduction-band bottom its energy is below zero, so it would form until it had pushed the Fermi level back. No growth is in equilibrium with so unstable a crystal. Its own atoms' chemical potentials are on average 0.13 eV higher than those that are used, and one element's may be many times that, which would shift the formation energies, but not the levels.", "At a charge of +2, where it isn't stable, the last carriers may be the band's own, which only so small a cell holds near the defect. By this method, the last hole at a charge of +1 is bound hardly more deeply, if at all, than one that traps itself in the perfect crystal, which gains perhaps 0.22 eV with its self-interaction avoided. So it may belong or pass to the host, and that charge may not be stable. The charge 0 is stable by only 0.05 eV, which is within this method's error, so it may not be stable at all. Only the nearest neighbours are listed, so longer bonds may be left out.", "The remaining notes are on the crystal's structure and ground state.", "The crystal's relaxation moved far from the starting structure."]}, "run_times": {"this_property": ["Our DFT code, r²SCAN single point (14 atoms, 24 k-points): 12 s on 4 vCPUs (AMD EPYC).", "Our DFT code, r²SCAN single point (14 atoms, 120 k-points): 12 s on 16 vCPUs (AMD EPYC).", "Our DFT code, r²SCAN single point with band energies, 2 runs (14 atoms, 24 k-points): 17 s (bands at 74 k-points) and 19 s (bands at 85 k-points) on 16 vCPUs (AMD EPYC).", "Our DFT code, r²SCAN single point with band energies (14 atoms, 60 k-points, bands at 4 k-points): 20 s on 4 vCPUs (AMD EPYC).", "Our DFT code, HSE06 single point with band energies (14 atoms, 24 k-points, bands at 4 k-points): 2.7 min on 16 vCPUs (AMD EPYC).", "Our DFT code, r²SCAN DFPT Γ-point phonons, permittivity and Born charges with their ground state (14 atoms, 48 k-points, further k-points of its own for the field's response): 83 s on 16 vCPUs (AMD EPYC).", "pydefect, finite-size charge corrections, 43 runs: 1 to 5 s each on 4 vCPUs, summing to 97 s.", "Its runs, timed or not, include those on the perfect crystal, and any on an element, but not those behind its hull of competing phases."]}}